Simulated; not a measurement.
{"formula": "CaPdO3", "space_group": "P6_322", "property": "refractive index and optical absorption", "method": {"name": "r²SCAN by independent particles, moved to HSE06's gap, without excitons, local fields, phonons or spin–orbit coupling", "program": "dft", "known_error": "In our tests on 54 crystals with direct gaps over 1.2 eV, it missed the refractive index measured below the gap by 3% on average, while Abbe numbers were about a quarter too high, and absorption near the edge was often only half the measured."}, "notes": ["If this gap lies between the filled and the empty d levels of Pd, excitations within that shell can absorb light far below it.", "The onsets share the error of HSE06's gap. We have no test on such crystals, and in our tests on nine compounds of Pd, Pt or Ir without moments, none an oxide, fluoride or chloride, HSE06 missed the measured gap by 0.3 eV on average, either way.", "The remaining notes are on the crystal's structure and ground state.", "In our tests on compounds of Rh, Ir, Pd, Pt or Au with oxygen or a halogen, the gap in r²SCAN was typically 30 to 50% narrower than HSE06's, which may itself be too wide."], "values": {"refractive_index_at_long_wavelengths": 2.28, "electronic_permittivity": 5.18, "refractive_index_at_589_nm": 2.39, "refractive_index_at_589_nm_by_polarisation": {"across c": 2.28, "along c": 2.61}, "birefringence_at_long_wavelengths": 0.301, "birefringence_at_589_nm": 0.334, "abbe_number": 14, "onset_of_direct_absorption_at_1_per_μm_eV": 3.59, "onset_above_band_gap_eV": 0.15, "onset_of_direct_absorption_at_10_per_μm_eV": 4.03, "direct_absorption_at_589_nm_per_μm": 0, "efficiency_of_an_ideal_solar_cell_0.5_μm_thick_by_direct_absorption_percent": 0.9}, "structure": {"cell": {"a": 5.423, "c": 5.312}, "sites": [["Ca", "2c", "1/3", "2/3", 0.25], ["Pd", "2b", 0, 0, 0.25], ["O", "6g", 0.7214, 0, 0]], "relaxed_in": "r²SCAN", "starting_structure": "a calculated one from the Alexandria database"}, "ground_state": {"method": "r²SCAN", "program": "dft", "energy_above_hull_meV_per_atom": 52, "magnetic_order": "none"}, "notes_on_the_results": {"notes": ["Every transition is moved up by 1.41 eV, which makes the least direct gap 3.56 eV, as in HSE06. The band gap in HSE06 is 3.43 eV, and without phonons nothing is absorbed between the two.", "The transition across r²SCAN's least direct gap, at M, is weak: its Kane energy 2|p|²/m is 0.01 eV, as a mean over polarisations (0.02 across c and 0.00 along c). The first transition at that point whose mean Kane energy is 1 eV or more lies 2.85 eV higher.", "The polarisations' onsets lie close together: their spread, from where one reaches 1 per μm to where all do, is 0.02 eV.", "Up to 11 eV, the mean ε₂, smoothed by 0.1 eV, has peaks of 15 at 5.4 eV, 2.4 at 7.7 eV, 2.5 at 8.6 eV and 2.3 at 10.6 eV.", "The remaining notes are on the crystal's structure and ground state.", "The crystal lies 52 meV per atom above another structure of this formula, one built by analogy with a form of CaRhO₃, in space group P2_1/m."]}, "run_times": {"this_property": ["HSE06 single point with band energies (10 atoms, 5×5×5 k-mesh, bands at 8 k-points): 30 s on 16 vCPUs (AMD EPYC).", "r²SCAN single point with independent-particle optics (10 atoms, 150 k-points, 96 bands, k·p interpolation between the k-points): 34 s on 4 vCPUs (AMD EPYC).", "r²SCAN single point with independent-particle optics (10 atoms, 150 k-points, 1 k-point for the optics, 35 empty bands): 13 s on 4 vCPUs (AMD EPYC).", "Together these used 11 vCPU-minutes."]}}